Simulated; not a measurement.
{"film": "amorphous In–Ga–Zn oxide (In:Ga:Zn = 10:1:1)", "defect": "one added H", "method": "Plane-wave PAW DFT in VASP 6.6.1, with the potentials In_d, Ga_d_GW, Zn, O and H, at 450 eV, in a periodic amorphous cell of about 72 metal atoms, made self-consistent at the one k-point (¼, ¼, ¼). Each run begins with a rough one in PBEsol, which in a charged cell gives a BRMIX warning, as it starts from neutral atoms. Every run is a single point at a structure that r²SCAN relaxed in our DFT code, in a cell that a learned potential had quenched. A defect's structure is a minimum from a search about one site. It needn't be the lowest there, nor its charge the stable one. The cell has one defect for about 100 O, and a uniform background cancels any charge. Its O are matched to the perfect film's by the least movement, which also names any vacant site, and a distance from the defect is from the nearest of that site and its H. r²SCAN and LAK are meta-GGAs, and HSE06 is a screened hybrid. A quadrupole coupling, as NMR sees it, is C_Q = eQV_zz/h, where V_zz is the largest principal value in size of the electric field gradient at the nucleus, with the atoms at rest and no spin. η is that tensor's asymmetry, from 0 to 1, and near 1 the sign of C_Q means little. Q is 2.85783 for ²H, −25.58 for ¹⁷O, 772 for ¹¹⁵In, 107 for ⁷¹Ga and 122 for ⁶⁷Zn, in mb (Pyykkö, Mol. Phys. 116, 1328, 2018), the last good to 8%. The cores are frozen, so their polarisation is left out. The atoms described are any H, any hydroxyl's O, the nearest metal to any H on metal and, where electrons are trapped, the nearby metal or pair of metals whose spheres gain most s electrons in r²SCAN. Beside an H, those must also match the metals that hold the electrons in our DFT code. If that leaves no O or no metal, the most changed one is added, which is that within 4 Å whose 1s level the defect moves most, up or down. In, Ga and Zn count as bonded to O within 2.65, 2.35 and 2.5 Å, and to H within 2.45, 2.2 and 2.25, and H to O within 1.3.", "film's_making": "The film is modelled by 7 cubic, periodic and stoichiometric cells of 177 atoms, with no surface and no hydrogen of their own. A learned potential cooled each from a melt, at 30 K/ps from 1,900 to 700 K, at no pressure. Most compositions were cooled more slowly, but those like this one then tend to crystallise. 1 more of this film's cells was dropped for beginning to crystallise. r²SCAN relaxed the cells to zero pressure, though a cube keeps a shear stress of about 1 GPa, and aged them: it put a vacancy (neutral, and +2) or a proton at each O, or a hydride beside each metal atom, relaxed, undid that and relaxed again, and kept any form that was over 0.04 eV lower with no O–O or metal–metal bond. A wider search can still find lower ones. A sputtered or ALD film isn't made so, and its structure may differ.", "known_errors": "Against PySCF's r²SCAN with all electrons in 11 small molecules, the gradients at In, Ga and Zn were on average 10 to 12% too small with the usual potentials, and 2 to 4% with semicore ones, which free the next s and p shells. With either they were about 4% too small at O, and 3% too large at H. In four cells of amorphous InGaZnO₄, semicore potentials raised In's by 10%, Ga's by 9% and Zn's by 4%. No value here is corrected for that. In five defects' cells with the usual potentials, a cutoff of 600 eV or four k-points moved an element's in r²SCAN by under 1% on average. No larger cell was tried, and no second code has repeated a film.", "lab_check": "Against seven measured couplings of Zn, Ga and O in crystalline oxides and hydroxides, r²SCAN's median miss was 20%, which misses our bar of 15%, LAK's 20% and HSE06's 18%. r²SCAN's were 20 to 26% too small at three Ga, 43% at the one Zn, and up to 17% too large at three O. With semicore potentials, which we tried afterwards, its median miss was 18%. We found none at In or H, or in a film.", "series": "Quadrupole couplings: added H atoms in amorphous In–Ga–Zn oxide (In:Ga:Zn = 10:1:1)", "cell": {"name": "cell 5, site 167", "atoms_with_no_defect": "In60 Ga6 Zn6 O105", "side_Å": 13.35, "film's_density_g/cm³": 6.57}, "charge": "+1", "hydrogen_is": "a hydroxyl", "atoms_within_4_Å_of_the_defect_or_described_below,_by_their_numbers_in_this_cell,_xyz_in_Å": "H 177: 0.00 0.00 0.00; O 117: 0.05 -0.43 0.95; O 108: 0.08 0.61 -1.28; In 7: 1.72 -1.54 1.08; In 6: 1.76 1.82 -0.35; In 59: -1.62 -0.68 -1.91; In 9: -0.08 1.02 2.53; O 113: -2.46 -1.29 0.05; O 88: -1.51 2.06 1.18; O 167: 2.89 0.01 -0.28; O 121: 1.47 2.14 1.65; In 47: -1.56 -2.13 1.81; In 42: -3.02 0.57 1.05; Zn 67: 0.26 1.18 -3.13; O 147: -1.93 -0.32 2.76; O 173: 2.29 -2.61 -0.61; O 169: 0.35 -3.07 1.78; O 128: -0.49 -2.53 -2.50; In 32: 2.87 -1.13 -2.10; O 139: 0.73 3.59 -0.97; O 126: -3.24 0.75 -1.99; O 123: 1.12 -0.25 3.76; In 53: -1.12 3.78 -0.04", "about_this_form": ["A wider search in r²SCAN has since found a lower form at this site and charge."], "nuclei": [{"nucleus": "²H of atom 177", "is": "a hydroxyl's H", "neighbours_(and_how_many_O_each_metal_has)": "nearest O at 1.043 and 1.42 Å; its O has In at 2.01 Å (5 O), In at 2.16 Å (6 O), In at 2.49 Å (5 O)", "C_Q_MHz": {"r²SCAN": 0.113, "LAK": 0.107, "HSE06": 0.112}, "η": {"r²SCAN": 0.09, "LAK": 0.1, "HSE06": 0.09}}, {"nucleus": "¹⁷O of atom 117", "is": "a hydroxyl's O", "neighbours_(and_how_many_O_each_metal_has)": "In at 2.01 Å (5 O), In at 2.16 Å (6 O), In at 2.49 Å (5 O); H at 1.043 Å", "from_the_defect_Å": 1.04, "in_the_perfect_film": "In at 1.97 Å (5 O), In at 2.10 Å (6 O), In at 2.20 Å (5 O)", "moved_from_there_Å": 0.21, "in_the_perfect_film_in_r²SCAN": {"C_Q_MHz": 3.73, "η": 0.64}, "C_Q_MHz": {"r²SCAN": -3.38, "LAK": -3.58, "HSE06": -3.38}, "η": {"r²SCAN": 0.91, "LAK": 0.8, "HSE06": 0.95}}, {"nucleus": "¹¹⁵In of atom 47", "is": "the most changed metal within 4 Å", "neighbours": "O at 2.06, 2.08, 2.12, 2.15 and 2.49 Å; nearest metal In at 3.17 Å", "from_the_defect_Å": 3.2, "in_the_perfect_film": "O at 2.08, 2.09, 2.16, 2.19 and 2.20 Å; nearest metal In at 3.17 Å", "moved_from_there_Å": 0.12, "in_the_perfect_film_in_r²SCAN": {"C_Q_MHz": 258, "η": 0.79}, "C_Q_MHz": {"r²SCAN": -243, "LAK": -238, "HSE06": -257}, "η": {"r²SCAN": 0.84, "LAK": 0.84, "HSE06": 0.81}}], "other_atoms_within_4_Å": {"columns": "the atom (and its neighbours), its distance from the defect in Å, C_Q in MHz in the perfect film in r²SCAN, the same here in r²SCAN, LAK and HSE06, and η here in r²SCAN", "rows": ["O 108 (In2Zn) 1.42 -5.97 5.45 5.10 5.71 0.69", "In 7 (5 O) 2.55 -374 -279 -277 -295 0.40", "In 6 (5 O) 2.55 159 141 140 -146 0.97", "In 59 (6 O) 2.60 -136 68 67 73 0.95", "In 9 (6 O) 2.73 -101 -104 -102 -108 0.56", "O 113 (In4) 2.77 2.81 3.57 3.41 3.73 0.25", "O 88 (In4) 2.82 -1.91 1.84 1.74 1.94 0.81", "O 167 (In3Zn) 2.90 2.44 2.50 2.32 2.61 0.27", "O 121 (In3) 3.08 4.64 4.61 4.23 4.90 0.09", "In 42 (5 O) 3.25 241 251 248 266 0.80", "Zn 67 (5 O) 3.36 -18.7 -16.3 -16.6 -17.0 0.34", "O 147 (In4) 3.39 -2.28 -2.37 -2.16 -2.52 0.64", "O 173 (In4) 3.53 -2.26 -2.33 -2.18 -2.49 0.99", "O 169 (In2Ga) 3.57 -2.93 3.73 3.36 4.01 0.80", "O 128 (In4) 3.59 1.99 1.88 1.78 2.00 0.56", "In 32 (5 O) 3.73 237 238 235 250 0.28", "O 139 (In3) 3.79 5.12 5.28 4.83 5.61 0.67", "O 126 (In2Ga) 3.88 4.19 4.11 3.90 4.27 0.57", "O 123 (In3) 3.93 5.02 4.76 4.36 5.08 0.12", "In 53 (5 O) 3.94 171 155 153 162 0.67"]}, "run_times": ["r²SCAN ground state, with core levels and field gradients, in VASP, 2 runs (177 to 178 atoms): 812 to 831 s each on 16 vCPUs (AMD EPYC).", "LAK ground state, with core levels and field gradients, in VASP (178 atoms): 666 s on 16 vCPUs (Intel Xeon).", "HSE06 ground state, with core levels and field gradients, in VASP (178 atoms): 3,233 s on 16 vCPUs (Intel Xeon)."]}